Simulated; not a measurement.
{"series": "XPS lines: Interstitial H, in a stack of monoclinic HfO₂(010) between TiN(001) electrodes, by its depth", "what_changes": "its depth. The atom with the hole differs too, as each member says", "about": "These values are gathered from the members' own records, and the series may have further members that aren't given here. A pair of members is compared in the methods that have both. The methods disagree on it if two put it in opposite orders, each by more than any stated margin, and it's otherwise too close to tell if one is within that margin. Signs are counted likewise. A percentage is null where the mean size is within the margin. Agreement between methods doesn't show that they're right.", "quantities": [{"quantity": "the change that the defect makes in an atom's Ti 2p binding energy, in eV", "methods_and_checks": ["XPS binding energies by ΔSCF in VASP 6.6.1, with plane waves to 420 eV and PAW potentials, in the meta-GGA r²SCAN, the meta-GGA LAK and the GGA PBEsol, each self-consistent. A binding energy is the total energy with one core electron taken from one atom, less the ground state's, with the atoms held. The valence electrons relax about the hole. The hole is spherical and has no spin, and the other core electrons are frozen, so there are no multiplets, spin–orbit splittings, satellites or widths. The structures were relaxed beforehand in our DFT code's r²SCAN. The runs have the one k-point (¼, ¼, 0), 0.2 eV of Gaussian smearing and no spin. The electron goes to the Fermi level, so the cell stays neutral. The hole's periodic images are removed by this study's own model of a Gaussian charge between grounded plates, with the oxide's calculated optical permittivity. The metal's electrons screen the hole, partly on its own atom, whose gain is counted in the bands within about 1 eV of the Fermi level. Holes are made only in the metal and within about 5.5 Å of it, since in so small a cell a further one and its images can pull the oxide's conduction band down to the Fermi level. The defect has the lowest form that a search found near its site, from starts that were built by rule or proposed by learned potentials. It's named as it was built, and its bonds show what it became. Only a few of the added and near atoms have a hole. Most near ones were picked for a bond to an added atom or for the largest change of their potential in our DFT code, so they aren't typical. The Fermi level sets its charge. Its own images are removed by that model too, with the static permittivity and a charge that is fitted to the far atoms' levels. Each binding energy is calculated as a difference from the same line in a gas, and put on an absolute scale by the measured Ti 2p₃/₂ at 465.4 eV in TiCl₄ (as given in Kahk, Faraday Discuss., 236, 364, 2022). A shift uses no measured value. Against measurements, this study's HSE06 values (r²SCAN's at metals) were off on average by 0.32 eV (28.4%) in 55 shifts of atoms at interfaces or defects (with the right sign in 50 of the 51 of 0.3 eV or more), 0.33 eV (12.1%) in 16 shifts between layers (with the right sign in 16 of the 16 of 0.3 eV or more) and 0.42 eV (42% of a typical shift of 1 eV) in 38 lines counted from another element's or from a metal's Fermi level. Our marks are 25% with nine right signs in ten for each of the first two groups, and 0.5 eV for the third. By those, the first misses. Without GeO₂'s values, whose miss led us to change Ge's PAW file, the first group was 0.29 eV (26.6%) off, and the first misses. 49 more measured values have no calculated one. A measured peak's assignment to a bonding is itself often inferred, and some were measured on another shell, as Ga's and Ge's 3d. As a test of the frozen core, HSE06's shifts between gas molecules were set against all-electron ΔSCF in PySCF: Ti 2p was, in one shift, 0.29 eV (7%) too large. Each value is one atom's, in one small model, and atoms of one bonding differ by a few tenths of an eV in a glass. The core is frozen but for the hole."], "members": [{"member": "interstitial H, 3.1 Å into the electrode from the electrode's outer plane at interface 1: Ti94, bonded to the added H, with bonds to six N and one H", "r²SCAN": -0.02, "LAK": -0.01, "PBEsol": -0.03}, {"member": "interstitial H, 1.7 Å into the monoclinic HfO₂(010) from the electrode's outer plane at interface 1: Ti103, bonded to the added H, with bonds to five N and one H", "note": "With the defect, Hf131 lies 2.6 Å from its own site in the clean stack; O143 lies 1.6 Å from its own site in the clean stack; 13 bonds beyond the defect's own atoms have formed or broken, so the changes include a rearrangement of the stack.", "r²SCAN": -0.15, "LAK": -0.15, "PBEsol": -0.16}], "agreement": {"margin": 0.1, "all methods": {"on_each_member's_sign": {"agree": 1, "disagree": 0, "too_close_to_tell": 1}, "on_each_pair's_order": {"agree": 1, "disagree": 0}}, "LAK against r²SCAN": {"on_each_member's_sign": {"agree": 1, "disagree": 0, "too_close_to_tell": 1}, "on_each_pair's_order": {"agree": 1, "disagree": 0}, "mean_difference": 0.005, "mean_absolute_difference_as_percent_of_the_mean_size": null, "mean_absolute_difference_in_changes_between_members_as_percent_of_their_mean_size": 7.7}, "PBEsol against r²SCAN": {"on_each_member's_sign": {"agree": 1, "disagree": 0, "too_close_to_tell": 1}, "on_each_pair's_order": {"agree": 1, "disagree": 0}, "mean_difference": -0.01, "mean_absolute_difference_as_percent_of_the_mean_size": null, "mean_absolute_difference_in_changes_between_members_as_percent_of_their_mean_size": 0.0}}}]}